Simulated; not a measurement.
{"material": "amorphous Hf₀.₆Ga₀.₄O₁.₁N₀.₄₇ on InAs", "family": "amorphous insulators on silicon, germanium and other cubic channels", "design": {"channel": "InAs", "host": "Hf", "guest": "Ga", "share": 0.4, "nitrogen": 0.3}, "what": "one periodic stack of amorphous Hf₀.₆Ga₀.₄O₁.₁N₀.₄₇ and InAs(001), with two interfaces", "formula": "Ga26Hf39In48As40N34O78", "method": "A stack is periodic, with two abrupt interfaces on InAs(001), and has no native oxide, interlayer, hydrogen or fixed charge. Both of the channel's faces end in In. The insulator has just enough extra anions to take the electrons of the faces' cut bonds. The insulator was melted and quenched between the faces by the learned potential PET-MAD, with every mass set to 25 u, under restraints that keep the channel whole, its back bonds free of anions, the anions apart and the film unpolarised. Then r²SCAN relaxed it for up to about eight steps at one k-point, with the channel's inner planes held, and lined up the two sides by the potentials at their atoms. The insulator's edges are medians over 6 cells of the glass alone, which PET-MAD quenched and r²SCAN relaxed. They are from PBE0 with 1/ε∞ of exact exchange, in one snapshot of PET-MAD's zero-point and 300 K vibrations. The channel's edges are HSE06's at r²SCAN's lattice, with the valence edge raised as spin–orbit coupling raises r²SCAN's. The code is our DFT code, but for the channel's lattice and spin–orbit shift and the glass's ε∞, which are VASP's.", "check_against_measurements": {"summary": "This method failed its check, against internal photoemission from one group on 12 channels and photoemission from seven groups on silicon. Between channels, a change in the insulator's conduction edge over the channel's valence edge was 0.68 eV off (root mean square), where 0.5 was allowed and predicting no change gives 0.70. A change of insulator was 0.69 eV off for electrons, against 0.64, and 0.87 for holes, against 0.92. Without silica, both were about twice as far off as predicting no change. Against internal photoemission, the conduction edges of insulators other than silica lay 0.5 eV too low on silicon, on average, and 0.5 eV too high on germanium. Barriers for holes were 0.7 eV too high on average, and Al₂O₃'s and HfO₂'s on silicon 0.9 to 2.3 eV too high. Nine of the alloy channels weren't compared, SiGe among them. The channel's gap, which the barrier for electrons subtracts, is unchecked, as are the density, the permittivity and the bonds.", "properties": {}}, "caveats": ["The potential feels no long-range field, and it sets where the ions near the interface end up, and so the interface's dipole. Melting eight pairs again in r²SCAN moved their mean barriers by up to 0.7 eV, and the standard errors leave that out.", "A stack has a gap if r²SCAN gives it over 0.3 eV at its one k-point. The others are averaged in, and the mean is unsound if they are the majority.", "By our own rule, a cell is partly crystallised if its cations' strongest Bragg peak is over half a perfect crystal's. Glassy ones have 0.15 to 0.4 of it, and some lie between.", "The hybrid's gaps of these glasses can miss those of real films by about 2 eV either way. Silica's is 9.9 eV against a measured 8.9 (Afanas'ev and Stesmans, 2000)."], "this_stack": {"electron_barrier_ev": 2.769, "hole_barrier_ev": 1.306, "r2scan_gap_at_one_k_point_ev": 1.189}, "mean_of_all_stacks": {"electron_barrier_ev": 2.552, "hole_barrier_ev": 1.527, "percent_with_a_gap": 90.0}, "partly_crystallised": false, "strongest_bragg_peak_of_the_cations": 0.188, "mean_atom_of_the_channel_faces": {"bonds_to_insulator_anions": 2.188, "bonds_to_insulator_cations": 0.438, "bonds_along_the_face": 0.0, "share_with_under_four_bonds": 0.062}, "largest_force_left_ev_angstrom": 0.105, "quench_ps": 13.8, "structure_from_learned_potential": {"lattice_angstrom": [[12.219, 0.0, 0.0], [0.0, 12.219, 0.0], [0.0, 0.0, 32.874]], "sites_fractional": [["In", 0.9895, 0.0017, 0.4613], ["In", 0.2883, 0.2927, 0.4594], ["In", 0.0129, 0.5317, 0.4584], ["In", 0.2566, 0.6912, 0.4974], ["In", 0.5099, 0.0171, 0.4591], ["In", 0.7424, 0.2485, 0.4652], ["In", 0.5169, 0.5172, 0.4651], ["In", 0.7314, 0.7384, 0.4689], ["As", 0.1283, 0.384, 0.4188], ["As", 0.3747, 0.1333, 0.4141], ["As", 0.1347, 0.8692, 0.4285], ["As", 0.3711, 0.639, 0.4269], ["As", 0.6336, 0.3852, 0.4183], ["As", 0.8718, 0.1344, 0.4164], ["As", 0.6306, 0.877, 0.42], ["As", 0.8678, 0.6365, 0.4166], ["In", 0.004, 0.2542, 0.3712], ["In", 0.242, 0.9957, 0.3738], ["In", 0.0077, 0.7617, 0.3739], ["In", 0.2573, 0.5097, 0.373], ["In", 0.5071, 0.2564, 0.3708], ["In", 0.7532, 0.0027, 0.3706], ["In", 0.4978, 0.7536, 0.3736], ["In", 0.7558, 0.5041, 0.3701], ["As", 0.125, 0.125, 0.3252], ["As", 0.375, 0.375, 0.3252], ["As", 0.125, 0.625, 0.3252], ["As", 0.375, 0.875, 0.3252], ["As", 0.625, 0.125, 0.3252], ["As", 0.875, 0.375, 0.3252], ["As", 0.625, 0.625, 0.3252], ["As", 0.875, 0.875, 0.3252], ["In", 0.0, 0.0, 0.2788], ["In", 0.25, 0.25, 0.2788], ["In", 0.0, 0.5, 0.2788], ["In", 0.25, 0.75, 0.2788], ["In", 0.5, 0.0, 0.2788], ["In", 0.75, 0.25, 0.2788], ["In", 0.5, 0.5, 0.2788], ["In", 0.75, 0.75, 0.2788], ["As", 0.125, 0.375, 0.2323], ["As", 0.375, 0.125, 0.2323], ["As", 0.125, 0.875, 0.2323], ["As", 0.375, 0.625, 0.2323], ["As", 0.625, 0.375, 0.2323], ["As", 0.875, 0.125, 0.2323], ["As", 0.625, 0.875, 0.2323], ["As", 0.875, 0.625, 0.2323], ["In", 0.0, 0.25, 0.1858], ["In", 0.25, 0.0, 0.1858], ["In", 0.0, 0.75, 0.1858], ["In", 0.25, 0.5, 0.1858], ["In", 0.5, 0.25, 0.1858], ["In", 0.75, 0.0, 0.1858], ["In", 0.5, 0.75, 0.1858], ["In", 0.75, 0.5, 0.1858], ["As", 0.125, 0.125, 0.1394], ["As", 0.375, 0.375, 0.1394], ["As", 0.125, 0.625, 0.1394], ["As", 0.375, 0.875, 0.1394], ["As", 0.625, 0.125, 0.1394], ["As", 0.875, 0.375, 0.1394], ["As", 0.625, 0.625, 0.1394], ["As", 0.875, 0.875, 0.1394], ["In", 0.9991, 0.0029, 0.0933], ["In", 0.2552, 0.25, 0.0909], ["In", 0.9916, 0.507, 0.0918], ["In", 0.2538, 0.7442, 0.0936], ["In", 0.5015, 0.0005, 0.0947], ["In", 0.7481, 0.2556, 0.0922], ["In", 0.5026, 0.4966, 0.0898], ["In", 0.7505, 0.7478, 0.0932], ["As", 0.1265, 0.3846, 0.0475], ["As", 0.4003, 0.1341, 0.0447], ["As", 0.1258, 0.87, 0.0494], ["As", 0.374, 0.6253, 0.0401], ["As", 0.6369, 0.3811, 0.038], ["As", 0.8843, 0.1402, 0.0464], ["As", 0.6307, 0.8817, 0.0498], ["As", 0.8714, 0.6335, 0.0434], ["In", 0.0321, 0.2423, 0.9995], ["In", 0.2497, 0.0099, 0.0136], ["In", 0.9968, 0.7716, 0.9969], ["In", 0.2235, 0.5162, 0.996], ["In", 0.5518, 0.2238, 0.9925], ["In", 0.7675, 0.0048, 0.0047], ["In", 0.4963, 0.7739, 0.0035], ["In", 0.7598, 0.5153, 0.9893], ["N", 0.2784, 0.2332, 0.9022], ["Hf", 0.7755, 0.9332, 0.8407], ["Ga", 0.9938, 0.7224, 0.5284], ["N", 0.5475, 0.8338, 0.6838], ["Ga", 0.409, 0.8533, 0.5494], ["O", 0.8394, 0.8539, 0.9889], ["O", 0.557, 0.2481, 0.927], ["Ga", 0.4491, 0.2702, 0.5986], ["Hf", 0.847, 0.3767, 0.7822], ["O", 0.0428, 0.2574, 0.7612], ["O", 0.1296, 0.0818, 0.6922], ["Hf", 0.2093, 0.1139, 0.8457], ["Hf", 0.6924, 0.3714, 0.5903], ["Hf", 0.4854, 0.2433, 0.5171], ["O", 0.1038, 0.9226, 0.6292], ["N", 0.7085, 0.9607, 0.6104], ["O", 0.4503, 0.5423, 0.6138], ["N", 0.5597, 0.2441, 0.8216], ["O", 0.712, 0.4811, 0.7834], ["Ga", 0.8764, 0.6677, 0.6928], ["Hf", 0.1569, 0.9029, 0.9082], ["N", 0.8001, 0.8187, 0.8906], ["O", 0.681, 0.2013, 0.6135], ["O", 0.332, 0.7156, 0.7327], ["O", 0.9118, 0.0718, 0.8493], ["O", 0.7936, 0.7519, 0.5917], ["Ga", 0.1255, 0.3615, 0.7985], ["Hf", 0.2876, 0.6234, 0.9039], ["Hf", 0.617, 0.237, 0.6797], ["O", 0.4667, 0.9196, 0.5966], ["Hf", 0.4127, 0.9194, 0.9085], ["O", 0.6952, 0.0347, 0.8767], ["O", 0.7942, 0.2109, 0.6804], ["N", 0.865, 0.3906, 0.6001], ["N", 0.1235, 0.8711, 0.7277], ["Ga", 0.5549, 0.7409, 0.8321], ["O", 0.8666, 0.6467, 0.7502], ["Hf", 0.3917, 0.2642, 0.7722], ["O", 0.5936, 0.1613, 0.4834], ["Hf", 0.9848, 0.1326, 0.7978], ["O", 0.4723, 0.2794, 0.6513], ["O", 0.9047, 0.0436, 0.6745], ["O", 0.3198, 0.0448, 0.642], ["Hf", 0.0561, 0.8754, 0.792], ["O", 0.5007, 0.8533, 0.9506], ["O", 0.853, 0.4008, 0.7256], ["Hf", 0.1053, 0.5177, 0.5541], ["O", 0.6546, 0.145, 0.7336], ["O", 0.0715, 0.6199, 0.879], ["Hf", 0.4078, 0.8889, 0.6533], ["Ga", 0.9146, 0.3572, 0.5478], ["N", 0.0027, 0.4649, 0.7952], ["O", 0.2883, 0.9829, 0.8661], ["N", 0.6956, 0.5426, 0.5829], ["N", 0.4766, 0.1344, 0.5706], ["Hf", 0.8468, 0.3795, 0.6662], ["O", 0.8571, 0.7606, 0.5118], ["O", 0.8967, 0.6479, 0.9242], ["Hf", 0.5932, 0.5654, 0.6453], ["Hf", 0.8446, 0.5924, 0.6071], ["Hf", 0.0122, 0.918, 0.6813], ["O", 0.839, 0.2121, 0.7775], ["Ga", 0.6258, 0.1058, 0.9163], ["O", 0.5356, 0.5884, 0.6993], ["Hf", 0.9409, 0.1378, 0.9049], ["N", 0.2933, 0.1569, 0.7374], ["O", 0.283, 0.9884, 0.9461], ["N", 0.8504, 0.6255, 0.8434], ["O", 0.6127, 0.6352, 0.8673], ["Hf", 0.1565, 0.2427, 0.716], ["O", 0.1118, 0.1861, 0.6084], ["O", 0.0096, 0.8573, 0.5528], ["N", 0.1016, 0.6041, 0.7123], ["N", 0.1914, 0.4836, 0.931], ["N", 0.6796, 0.4018, 0.6532], ["N", 0.1557, 0.1335, 0.99], ["O", 0.6972, 0.7966, 0.8171], ["Hf", 0.7089, 0.8225, 0.6523], ["O", 0.2622, 0.2649, 0.6665], ["Hf", 0.1536, 0.3474, 0.8958], ["Hf", 0.5949, 0.4024, 0.8222], ["Hf", 0.385, 0.1533, 0.6832], ["O", 0.0882, 0.6261, 0.9827], ["N", 0.264, 0.792, 0.553], ["Ga", 0.3797, 0.4352, 0.547], ["Ga", 0.3514, 0.0651, 0.5474], ["N", 0.5414, 0.0781, 0.6661], ["O", 0.0434, 0.2574, 0.9312], ["Hf", 0.8145, 0.3945, 0.9033], ["O", 0.428, 0.5933, 0.93], ["Ga", 0.6236, 0.1319, 0.7925], ["O", 0.3814, 0.9708, 0.7098], ["Hf", 0.0165, 0.5464, 0.9368], ["Hf", 0.8102, 0.0791, 0.7286], ["N", 0.4131, 0.3887, 0.491], ["N", 0.2763, 0.5512, 0.5479], ["O", 0.6457, 0.0882, 0.9714], ["Hf", 0.8026, 0.091, 0.6276], ["Ga", 0.9771, 0.5362, 0.845], ["N", 0.0954, 0.6341, 0.5016], ["Ga", 0.2813, 0.8272, 0.8426], ["O", 0.4789, 0.0732, 0.8965], ["Hf", 0.1546, 0.1805, 0.5445], ["Hf", 0.567, 0.9786, 0.7206], ["O", 0.3424, 0.197, 0.8269], ["O", 0.5913, 0.7219, 0.6171], ["O", 0.2378, 0.3471, 0.7605], ["O", 0.0695, 0.3568, 0.6745], ["Ga", 0.8871, 0.126, 0.529], ["O", 0.1439, 0.5034, 0.6184], ["O", 0.312, 0.3351, 0.5875], ["O", 0.7587, 0.3775, 0.8457], ["Ga", 0.1499, 0.889, 0.5714], ["Hf", 0.2374, 0.9959, 0.7427], ["O", 0.532, 0.8576, 0.7628], ["Ga", 0.3621, 0.4728, 0.835], ["N", 0.4826, 0.4176, 0.871], ["N", 0.5305, 0.3597, 0.5605], ["O", 0.9845, 0.6221, 0.5747], ["Ga", 0.4482, 0.9324, 0.8005], ["O", 0.3258, 0.7585, 0.6376], ["Hf", 0.1717, 0.3358, 0.6227], ["Hf", 0.6358, 0.6937, 0.5587], ["Hf", 0.7483, 0.646, 0.7936], ["Ga", 0.1839, 0.7238, 0.7306], ["Hf", 0.3527, 0.6538, 0.5917], ["Ga", 0.7573, 0.6597, 0.8936], ["N", 0.6974, 0.5193, 0.9265], ["O", 0.674, 0.8398, 0.5317], ["O", 0.9161, 0.8495, 0.8208], ["Hf", 0.4897, 0.7152, 0.7317], ["Hf", 0.8185, 0.8906, 0.5547], ["O", 0.1088, 0.0683, 0.8977], ["O", 0.3314, 0.6155, 0.8467], ["O", 0.4673, 0.712, 0.551], ["O", 0.9403, 0.01, 0.7586], ["Ga", 0.548, 0.5299, 0.9061], ["N", 0.2095, 0.0322, 0.5669], ["O", 0.8543, 0.9928, 0.5042], ["N", 0.3064, 0.197, 0.5158], ["O", 0.4197, 0.9624, 0.511], ["N", 0.9158, 0.5408, 0.6615], ["O", 0.7252, 0.0212, 0.789], ["O", 0.8923, 0.0591, 0.5795], ["O", 0.4882, 0.2571, 0.7235], ["O", 0.3014, 0.8967, 0.7885], ["O", 0.4405, 0.4223, 0.7904], ["Hf", 0.4452, 0.2373, 0.879], ["N", 0.2849, 0.7889, 0.9063], ["Ga", 0.1737, 0.0597, 0.631], ["O", 0.7386, 0.6515, 0.6625], ["O", 0.7248, 0.9528, 0.7038], ["O", 0.4911, 0.0615, 0.7766], ["Ga", 0.2134, 0.1353, 0.9393], ["O", 0.0903, 0.7111, 0.7827], ["O", 0.1005, 0.3455, 0.5604], ["Ga", 0.0674, 0.519, 0.6687], ["N", 0.8121, 0.2595, 0.5252], ["O", 0.8143, 0.2396, 0.9134], ["O", 0.8781, 0.035, 0.9427], ["N", 0.4514, 0.8457, 0.8482], ["Ga", 0.0187, 0.5905, 0.7594], ["O", 0.9755, 0.4602, 0.5157], ["O", 0.219, 0.4141, 0.8424], ["N", 0.8882, 0.8108, 0.6742], ["O", 0.0335, 0.1336, 0.5082], ["Hf", 0.9671, 0.7574, 0.8736], ["Ga", 0.8676, 0.8834, 0.9352], ["O", 0.8998, 0.4413, 0.9592], ["N", 0.1322, 0.0421, 0.7958], ["O", 0.9767, 0.4273, 0.8857], ["O", 0.5696, 0.6536, 0.7845], ["N", 0.119, 0.8427, 0.8502], ["O", 0.0858, 0.2422, 0.8408], ["Ga", 0.5657, 0.0445, 0.6075], ["O", 0.6258, 0.6245, 0.4981], ["N", 0.0198, 0.8341, 0.9308]]}, "structure_after_r2scan": {"lattice_angstrom": [[12.219, 0.0, 0.0], [0.0, 12.219, 0.0], [0.0, 0.0, 32.874]], "sites_fractional": [["In", 0.9809, 0.9914, 0.463], ["In", 0.2853, 0.2876, 0.4618], ["In", 0.0055, 0.5223, 0.4586], ["In", 0.2534, 0.6719, 0.4995], ["In", 0.5041, 0.0082, 0.4588], ["In", 0.7358, 0.2395, 0.4668], ["In", 0.5112, 0.5038, 0.4663], ["In", 0.7225, 0.7316, 0.4703], ["As", 0.1263, 0.378, 0.4194], ["As", 0.3707, 0.1292, 0.4143], ["As", 0.13, 0.8642, 0.429], ["As", 0.3683, 0.6312, 0.4279], ["As", 0.6317, 0.3779, 0.4186], ["As", 0.8689, 0.129, 0.4174], ["As", 0.6277, 0.8716, 0.4198], ["As", 0.8634, 0.6334, 0.417], ["In", 0.0006, 0.2502, 0.372], ["In", 0.237, 0.9918, 0.3746], ["In", 0.0045, 0.758, 0.3746], ["In", 0.2543, 0.5057, 0.374], ["In", 0.5038, 0.2521, 0.3716], ["In", 0.7502, 0.9996, 0.3712], ["In", 0.494, 0.7488, 0.3745], ["In", 0.7528, 0.5007, 0.3708], ["As", 0.125, 0.125, 0.3252], ["As", 0.375, 0.375, 0.3252], ["As", 0.125, 0.625, 0.3252], ["As", 0.375, 0.875, 0.3252], ["As", 0.625, 0.125, 0.3252], ["As", 0.875, 0.375, 0.3252], ["As", 0.625, 0.625, 0.3252], ["As", 0.875, 0.875, 0.3252], ["In", 0.0, 0.0, 0.2788], ["In", 0.25, 0.25, 0.2788], ["In", 0.0, 0.5, 0.2788], ["In", 0.25, 0.75, 0.2788], ["In", 0.5, 0.0, 0.2788], ["In", 0.75, 0.25, 0.2788], ["In", 0.5, 0.5, 0.2788], ["In", 0.75, 0.75, 0.2788], ["As", 0.125, 0.375, 0.2323], ["As", 0.375, 0.125, 0.2323], ["As", 0.125, 0.875, 0.2323], ["As", 0.375, 0.625, 0.2323], ["As", 0.625, 0.375, 0.2323], ["As", 0.875, 0.125, 0.2323], ["As", 0.625, 0.875, 0.2323], ["As", 0.875, 0.625, 0.2323], ["In", 0.0, 0.25, 0.1858], ["In", 0.25, 0.0, 0.1858], ["In", 0.0, 0.75, 0.1858], ["In", 0.25, 0.5, 0.1858], ["In", 0.5, 0.25, 0.1858], ["In", 0.75, 0.0, 0.1858], ["In", 0.5, 0.75, 0.1858], ["In", 0.75, 0.5, 0.1858], ["As", 0.125, 0.125, 0.1394], ["As", 0.375, 0.375, 0.1394], ["As", 0.125, 0.625, 0.1394], ["As", 0.375, 0.875, 0.1394], ["As", 0.625, 0.125, 0.1394], ["As", 0.875, 0.375, 0.1394], ["As", 0.625, 0.625, 0.1394], ["As", 0.875, 0.875, 0.1394], ["In", 0.001, 0.9999, 0.0925], ["In", 0.2575, 0.2459, 0.0904], ["In", 0.9947, 0.503, 0.0912], ["In", 0.2563, 0.7411, 0.0929], ["In", 0.5041, 0.9975, 0.094], ["In", 0.7496, 0.2525, 0.0914], ["In", 0.504, 0.4939, 0.0893], ["In", 0.7525, 0.745, 0.0924], ["As", 0.1252, 0.3752, 0.0472], ["As", 0.3989, 0.1273, 0.0437], ["As", 0.1224, 0.8605, 0.0491], ["As", 0.3728, 0.6183, 0.0391], ["As", 0.6343, 0.373, 0.0373], ["As", 0.8838, 0.1344, 0.0457], ["As", 0.6309, 0.8764, 0.0489], ["As", 0.8707, 0.6245, 0.0429], ["In", 0.0303, 0.2343, 0.9976], ["In", 0.248, 0.9996, 0.0132], ["In", 0.9959, 0.7581, 0.9957], ["In", 0.2224, 0.504, 0.9953], ["In", 0.5509, 0.2128, 0.9911], ["In", 0.7705, 0.9959, 0.0032], ["In", 0.4983, 0.764, 0.0029], ["In", 0.7624, 0.5019, 0.9883], ["N", 0.2744, 0.2147, 0.9008], ["Hf", 0.7701, 0.9138, 0.8403], ["Ga", 0.9871, 0.707, 0.5288], ["N", 0.5403, 0.8131, 0.6834], ["Ga", 0.4057, 0.8397, 0.5477], ["O", 0.8361, 0.8399, 0.9896], ["O", 0.5535, 0.2319, 0.9262], ["Ga", 0.4443, 0.2495, 0.5991], ["Hf", 0.8442, 0.3554, 0.7818], ["O", 0.0341, 0.2395, 0.7609], ["O", 0.1212, 0.0636, 0.6919], ["Hf", 0.2047, 0.0951, 0.8454], ["Hf", 0.6916, 0.3487, 0.5884], ["Hf", 0.4766, 0.2293, 0.5176], ["O", 0.0972, 0.903, 0.6288], ["N", 0.6999, 0.9373, 0.6093], ["O", 0.4444, 0.5185, 0.6059], ["N", 0.5551, 0.2252, 0.821], ["O", 0.7093, 0.4612, 0.7841], ["Ga", 0.8659, 0.6472, 0.6926], ["Hf", 0.1541, 0.8851, 0.9089], ["N", 0.7952, 0.7993, 0.8909], ["O", 0.6763, 0.1806, 0.6133], ["O", 0.3271, 0.6953, 0.7332], ["O", 0.9074, 0.054, 0.8496], ["O", 0.7828, 0.7318, 0.5908], ["Ga", 0.1202, 0.343, 0.7979], ["Hf", 0.2897, 0.6062, 0.9047], ["Hf", 0.6107, 0.2186, 0.6798], ["O", 0.4592, 0.8994, 0.5965], ["Hf", 0.41, 0.9029, 0.9074], ["O", 0.692, 0.015, 0.8773], ["O", 0.7883, 0.1897, 0.6807], ["N", 0.8644, 0.3757, 0.6002], ["N", 0.1171, 0.8511, 0.7272], ["Ga", 0.5491, 0.7204, 0.8309], ["O", 0.8595, 0.6266, 0.7506], ["Hf", 0.3839, 0.2442, 0.7714], ["O", 0.5866, 0.152, 0.4831], ["Hf", 0.9792, 0.1133, 0.7973], ["O", 0.4668, 0.2619, 0.6518], ["O", 0.8986, 0.0218, 0.6746], ["O", 0.3117, 0.0245, 0.6424], ["Hf", 0.0518, 0.8562, 0.7924], ["O", 0.5007, 0.841, 0.9497], ["O", 0.8455, 0.3808, 0.7255], ["Hf", 0.1, 0.5012, 0.5544], ["O", 0.6491, 0.1247, 0.7336], ["O", 0.0664, 0.6021, 0.8789], ["Hf", 0.4, 0.8697, 0.6533], ["Ga", 0.9118, 0.3424, 0.5477], ["N", 0.9976, 0.4457, 0.795], ["O", 0.2833, 0.9641, 0.8663], ["N", 0.6901, 0.5223, 0.582], ["N", 0.4679, 0.1156, 0.5701], ["Hf", 0.8432, 0.358, 0.6659], ["O", 0.8513, 0.7452, 0.5118], ["O", 0.8934, 0.6298, 0.9258], ["Hf", 0.5857, 0.5409, 0.6429], ["Hf", 0.8387, 0.572, 0.6069], ["Hf", 0.0054, 0.8965, 0.6807], ["O", 0.8321, 0.1917, 0.7777], ["Ga", 0.6224, 0.0894, 0.916], ["O", 0.523, 0.5667, 0.6958], ["Hf", 0.9371, 0.1189, 0.9048], ["N", 0.2866, 0.1376, 0.7364], ["O", 0.2804, 0.9728, 0.9464], ["N", 0.8466, 0.6052, 0.8441], ["O", 0.6094, 0.6148, 0.866], ["Hf", 0.1485, 0.223, 0.7154], ["O", 0.1068, 0.1691, 0.6081], ["O", 0.0021, 0.8424, 0.5529], ["N", 0.0978, 0.5832, 0.7125], ["N", 0.1913, 0.466, 0.9311], ["N", 0.6763, 0.38, 0.6518], ["N", 0.1541, 0.1237, 0.9901], ["O", 0.6919, 0.7768, 0.8173], ["Hf", 0.6987, 0.802, 0.6519], ["O", 0.2545, 0.2459, 0.6664], ["Hf", 0.1513, 0.3308, 0.895], ["Hf", 0.5895, 0.3833, 0.8211], ["Hf", 0.3782, 0.1354, 0.6825], ["O", 0.0876, 0.6121, 0.9818], ["N", 0.2605, 0.7782, 0.553], ["Ga", 0.3841, 0.4279, 0.5541], ["Ga", 0.3422, 0.0497, 0.5458], ["N", 0.5355, 0.0582, 0.6653], ["O", 0.0414, 0.2398, 0.9301], ["Hf", 0.8122, 0.3765, 0.9026], ["O", 0.4294, 0.5754, 0.931], ["Ga", 0.6176, 0.1123, 0.7916], ["O", 0.3762, 0.9501, 0.71], ["Hf", 0.0143, 0.5296, 0.9367], ["Hf", 0.8042, 0.0573, 0.7283], ["N", 0.4098, 0.3801, 0.4946], ["N", 0.2697, 0.5376, 0.5486], ["O", 0.6431, 0.0757, 0.9715], ["Hf", 0.7922, 0.0678, 0.6289], ["Ga", 0.9737, 0.517, 0.8447], ["N", 0.09, 0.6211, 0.5017], ["Ga", 0.2761, 0.8082, 0.8427], ["O", 0.4761, 0.057, 0.8956], ["Hf", 0.1458, 0.1656, 0.5443], ["Hf", 0.5597, 0.9579, 0.7207], ["O", 0.3375, 0.1771, 0.8261], ["O", 0.5762, 0.698, 0.6157], ["O", 0.2308, 0.3273, 0.7597], ["O", 0.0603, 0.337, 0.674], ["Ga", 0.874, 0.1115, 0.5307], ["O", 0.1345, 0.4851, 0.618], ["O", 0.3091, 0.3203, 0.5891], ["O", 0.7548, 0.3574, 0.8464], ["Ga", 0.1434, 0.8732, 0.571], ["Hf", 0.2312, 0.9765, 0.742], ["O", 0.5246, 0.8349, 0.7622], ["Ga", 0.3587, 0.4545, 0.8344], ["N", 0.4793, 0.3989, 0.8707], ["N", 0.5296, 0.3374, 0.5619], ["O", 0.9771, 0.605, 0.5741], ["Ga", 0.4408, 0.9108, 0.7994], ["O", 0.3184, 0.7385, 0.6386], ["Hf", 0.1663, 0.3186, 0.6227], ["Hf", 0.6309, 0.6741, 0.5583], ["Hf", 0.7435, 0.6255, 0.7943], ["Ga", 0.1784, 0.7044, 0.7308], ["Hf", 0.3496, 0.6448, 0.5904], ["Ga", 0.7547, 0.6404, 0.8934], ["N", 0.6964, 0.5021, 0.9263], ["O", 0.6676, 0.8225, 0.5298], ["O", 0.9121, 0.8319, 0.8216], ["Hf", 0.4838, 0.6921, 0.7306], ["Hf", 0.81, 0.8735, 0.5551], ["O", 0.104, 0.05, 0.8982], ["O", 0.3323, 0.5974, 0.8475], ["O", 0.4625, 0.6981, 0.5475], ["O", 0.9341, 0.9902, 0.759], ["Ga", 0.5469, 0.5112, 0.9051], ["N", 0.2019, 0.0163, 0.5662], ["O", 0.8432, 0.9796, 0.5044], ["N", 0.2974, 0.1832, 0.5154], ["O", 0.4125, 0.9485, 0.5092], ["N", 0.9084, 0.5218, 0.6622], ["O", 0.7176, 0.9987, 0.7886], ["O", 0.8819, 0.0419, 0.5806], ["O", 0.4823, 0.2356, 0.7235], ["O", 0.2933, 0.8771, 0.7883], ["O", 0.4354, 0.403, 0.7897], ["Hf", 0.4408, 0.2187, 0.8778], ["N", 0.2831, 0.7709, 0.9075], ["Ga", 0.1661, 0.0414, 0.6307], ["O", 0.7285, 0.6303, 0.6609], ["O", 0.717, 0.9338, 0.7019], ["O", 0.4851, 0.0407, 0.7763], ["Ga", 0.209, 0.1198, 0.9388], ["O", 0.084, 0.6914, 0.7833], ["O", 0.0953, 0.3288, 0.5602], ["Ga", 0.0602, 0.5002, 0.6687], ["N", 0.8003, 0.2473, 0.528], ["O", 0.8126, 0.2227, 0.9143], ["O", 0.8734, 0.0178, 0.9432], ["N", 0.4453, 0.8252, 0.8475], ["Ga", 0.0127, 0.5715, 0.7591], ["O", 0.9724, 0.4425, 0.5142], ["O", 0.2155, 0.3966, 0.8418], ["N", 0.8791, 0.7905, 0.6743], ["O", 0.0209, 0.1205, 0.5095], ["Hf", 0.964, 0.7392, 0.8738], ["Ga", 0.8611, 0.8652, 0.9353], ["O", 0.9007, 0.4227, 0.9604], ["N", 0.1272, 0.0237, 0.7956], ["O", 0.9739, 0.4093, 0.8858], ["O", 0.5654, 0.6318, 0.7835], ["N", 0.1148, 0.824, 0.8509], ["O", 0.0817, 0.2238, 0.84], ["Ga", 0.5575, 0.0249, 0.6068], ["O", 0.6234, 0.6084, 0.4973], ["N", 0.0147, 0.8185, 0.931]]}, "definitions": "The barrier for holes is the channel's valence edge less the insulator's, and that for electrons is the insulator's conduction edge less the channel's. By our own rule, the glass's valence edge passes over one filled level for every 20 anions, which in oxides usually puts it 0.2 to 0.7 eV under the highest, and with nitrogen can put it further. Its conduction edge passes over up to as many empty levels that are spread over fewer than ten atoms.", "run_times": ["r²SCAN and HSE06 on the channel's crystal in our DFT code (8 atoms): 52 s on 16 vCPUs (AMD EPYC).", "melt, quench and vibrations of the glass with PET-MAD, 6 runs (110 atoms): 937 to 1,235 s each on 4 vCPUs (Intel Xeon).", "r²SCAN relaxation of the glass in our DFT code, 6 runs (110 atoms): 159 to 661 s each on 16 vCPUs (AMD EPYC, Intel Xeon).", "levels of the glass in our DFT code, once with HSE06 and twice with dielectric-dependent PBE0, 6 runs (110 atoms): 504 to 989 s each on 16 vCPUs (AMD EPYC, Intel Xeon).", "melt and quench of the insulator on the channel with PET-MAD, 10 runs (265 atoms): 1,214 to 2,891 s each on 16 vCPUs (AMD EPYC).", "r²SCAN relaxation of the stack in our DFT code, 10 runs (265 atoms): 368 to 1,745 s each on 16 vCPUs (AMD EPYC, Intel Xeon)."]}